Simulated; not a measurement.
{"formula": "NiTa2F12", "space_group": "P-1", "property": "infrared spectrum", "method": {"name": "r²SCAN+U+rVV10 (U = 2.4 eV on Ni), from the harmonic vibrations at Γ and the Born charges, with those charges from Berry phases, and with the electronic permittivity in HSE06", "program": "dft", "known_error": "In our tests of r²SCAN on 200 measured infrared and Raman lines of 41 crystals, half of the frequencies were within 1.6% and nine in ten within 7%, soft ones worst, but no intensity was compared with a measurement; none of those tests was on a magnet."}, "notes": ["In our tests HSE06's electronic permittivity was 5% below the measured one in MnO, and 7 to 25% below PBEsol+U's in four oxides.", "By symmetry, the optical modes are 21Ag, seen in Raman spectra alone; and 21Au, seen in infrared spectra alone.", "Only a few kinds of bond are examined in naming a mode's motion, so it may also stretch others.", "The lines are at their harmonic, transverse frequencies. Stability away from Γ wasn't calculated. Intensities are areas, averaged over directions and for a mole of the formula as it's written. A relative one has the largest as 100, and is null where symmetry forbids the line. Only the main shares of the kinetic energy are given.", "The values leave out spin–orbit coupling.", "The remaining notes are on the crystal's structure and ground state.", "In our tests on five chlorides and bromides, the gap in r²SCAN with a U was up to 1.5 eV too narrow. We have tested no fluoride, whose gap may be several eV too narrow.", "r²SCAN+U+rVV10 can choose the wrong magnetic order, or give one to a crystal that really has none."], "caution": "The crystal's structure or ground state is in some doubt; see the notes after the results.", "values": {"infrared_active_lines": 21, "strongest_line_cm-1": 558, "its_intensity_km_per_mol": 957, "total_intensity_km_per_mol": 4172, "highest_polar_longitudinal_frequency_cm-1": 744, "lines": [{"frequency_cm-1": 70, "symmetry": "Ag", "relative_intensity": null, "raman_active": true, "kinetic_energy": "Ta 56%, F 44%"}, {"frequency_cm-1": 73, "symmetry": "Ag", "relative_intensity": null, "raman_active": true, "kinetic_energy": "Ta 63%, F 37%"}, {"frequency_cm-1": 84, "symmetry": "Ag", "relative_intensity": null, "raman_active": true, "kinetic_energy": "Ta 63%, F 37%"}, {"frequency_cm-1": 97, "symmetry": "Au", "relative_intensity": 0, "raman_active": false, "kinetic_energy": "F 88%"}, {"frequency_cm-1": 102, "symmetry": "Au", "relative_intensity": 0, "raman_active": false, "kinetic_energy": "F 96%"}, {"frequency_cm-1": 108, "symmetry": "Au", "relative_intensity": 0, "raman_active": false, "kinetic_energy": "F 93%"}, {"frequency_cm-1": 117, "symmetry": "Ag", "relative_intensity": null, "raman_active": true, "kinetic_energy": "F 92%"}, {"frequency_cm-1": 127, "symmetry": "Ag", "relative_intensity": null, "raman_active": true, "kinetic_energy": "F 94%"}, {"frequency_cm-1": 149, "symmetry": "Ag", "relative_intensity": null, "raman_active": true, "kinetic_energy": "F 96%"}, {"frequency_cm-1": 151, "symmetry": "Au", "relative_intensity": 4, "raman_active": false, "kinetic_energy": "F 95%"}, {"frequency_cm-1": 164, "symmetry": "Ag", "relative_intensity": null, "raman_active": true, "kinetic_energy": "F 93%"}, {"frequency_cm-1": 167, "symmetry": "Au", "relative_intensity": 3, "raman_active": false, "kinetic_energy": "F 94%"}, {"frequency_cm-1": 177, "symmetry": "Ag", "relative_intensity": null, "raman_active": true, "kinetic_energy": "F 93%"}, {"frequency_cm-1": 177, "symmetry": "Au", "relative_intensity": 17, "raman_active": false, "kinetic_energy": "F 60%, Ni 22%, Ta 18%"}, {"frequency_cm-1": 187, "symmetry": "Au", "relative_intensity": 9, "raman_active": false, "kinetic_energy": "F 67%, Ta 18%, Ni 15%"}, {"frequency_cm-1": 195, "symmetry": "Au", "relative_intensity": 11, "raman_active": false, "kinetic_energy": "F 65%, Ni 26%"}, {"frequency_cm-1": 198, "symmetry": "Au", "relative_intensity": 22, "raman_active": false, "kinetic_energy": "F 71%, Ta 23%"}, {"frequency_cm-1": 204, "symmetry": "Ag", "relative_intensity": null, "raman_active": true, "kinetic_energy": "F 89%"}, {"frequency_cm-1": 225, "symmetry": "Ag", "relative_intensity": null, "raman_active": true, "kinetic_energy": "F 91%"}, {"frequency_cm-1": 228, "symmetry": "Au", "relative_intensity": 8, "raman_active": false, "kinetic_energy": "F 62%, Ni 27%"}, {"frequency_cm-1": 251, "symmetry": "Ag", "relative_intensity": null, "raman_active": true, "kinetic_energy": "F 93%"}, {"frequency_cm-1": 254, "symmetry": "Au", "relative_intensity": 2, "raman_active": false, "kinetic_energy": "F 69%, Ni 27%"}, {"frequency_cm-1": 259, "symmetry": "Ag", "relative_intensity": null, "raman_active": true, "kinetic_energy": "F 84%, Ta 16%"}, {"frequency_cm-1": 280, "symmetry": "Au", "relative_intensity": 3, "raman_active": false, "kinetic_energy": "F 85%"}, {"frequency_cm-1": 300, "symmetry": "Ag", "relative_intensity": null, "raman_active": true, "kinetic_energy": "F 100%"}, {"frequency_cm-1": 315, "symmetry": "Au", "relative_intensity": 8, "raman_active": false, "kinetic_energy": "Ni 48%, F 47%"}, {"frequency_cm-1": 315, "symmetry": "Ag", "relative_intensity": null, "raman_active": true, "kinetic_energy": "F 99%"}, {"frequency_cm-1": 325, "symmetry": "Ag", "relative_intensity": null, "raman_active": true, "kinetic_energy": "F 97%"}, {"frequency_cm-1": 333, "symmetry": "Au", "relative_intensity": 12, "raman_active": false, "kinetic_energy": "F 70%, Ni 27%"}, {"frequency_cm-1": 349, "symmetry": "Au", "relative_intensity": 7, "raman_active": false, "kinetic_energy": "F 74%, Ni 24%"}, {"frequency_cm-1": 486, "symmetry": "Ag", "relative_intensity": null, "raman_active": true, "kinetic_energy": "F 96%", "motion": "stretches Ta–F"}, {"frequency_cm-1": 498, "symmetry": "Ag", "relative_intensity": null, "raman_active": true, "kinetic_energy": "F 96%", "motion": "stretches Ta–F"}, {"frequency_cm-1": 506, "symmetry": "Au", "relative_intensity": 67, "raman_active": false, "kinetic_energy": "F 95%", "motion": "stretches Ta–F"}, {"frequency_cm-1": 516, "symmetry": "Au", "relative_intensity": 70, "raman_active": false, "kinetic_energy": "F 95%", "motion": "stretches Ta–F"}, {"frequency_cm-1": 558, "symmetry": "Au", "relative_intensity": 100, "raman_active": false, "kinetic_energy": "F 90%", "motion": "stretches Ta–F"}, {"frequency_cm-1": 634, "symmetry": "Ag", "relative_intensity": null, "raman_active": true, "kinetic_energy": "F 91%", "motion": "stretches Ta–F"}, {"frequency_cm-1": 663, "symmetry": "Ag", "relative_intensity": null, "raman_active": true, "kinetic_energy": "F 91%", "motion": "stretches Ta–F"}, {"frequency_cm-1": 667, "symmetry": "Au", "relative_intensity": 39, "raman_active": false, "kinetic_energy": "F 91%", "motion": "stretches Ta–F"}, {"frequency_cm-1": 677, "symmetry": "Au", "relative_intensity": 43, "raman_active": false, "kinetic_energy": "F 92%", "motion": "stretches Ta–F"}, {"frequency_cm-1": 685, "symmetry": "Ag", "relative_intensity": null, "raman_active": true, "kinetic_energy": "F 90%", "motion": "stretches Ta–F"}, {"frequency_cm-1": 731, "symmetry": "Au", "relative_intensity": 8, "raman_active": false, "kinetic_energy": "F 97%", "motion": "stretches Ta–F"}, {"frequency_cm-1": 738, "symmetry": "Ag", "relative_intensity": null, "raman_active": true, "kinetic_energy": "F 95%", "motion": "stretches Ta–F"}]}, "structure": {"cell": {"a": 4.934, "b": 5.343, "c": 8.642, "alpha": 74.51, "beta": 89.92, "gamma": 63.15}, "sites": [["Ni", "1a", 0, 0, 0], ["Ta", "2i", 0.2627, 0.5138, 0.7317], ["F", "2i", 0.0315, 0.2635, 0.4484], ["F", "2i", 0.0046, 0.7393, 0.8709], ["F", "2i", 0.0675, 0.2614, 0.8069], ["F", "2i", 0.4501, 0.7471, 0.0643], ["F", "2i", 0.4514, 0.7494, 0.7107], ["F", "2i", 0.4609, 0.7393, 0.3701]], "relaxed_in": "r²SCAN+U+rVV10 (U = 2.4 eV on Ni)", "starting_structure": "a guess, made by putting other elements into another crystal's structure, and relaxing or resizing it with learned potentials"}, "ground_state": {"method": "r²SCAN+U+rVV10", "program": "dft", "energy_above_hull_meV_per_atom": 0, "magnetic_order": "ferromagnetic", "kind_of_order_is_decided_in_this_method": false}, "notes_on_the_results": {"notes": ["The Born charges, as means over directions and each element's atoms, are 2.34 for Ni, 5.23 for Ta and −1.07 for F. A line's dipole needn't follow from the mean Born charges, since their principal values run from −2.32 to −0.52 for F.", "The remaining notes are on the crystal's structure and ground state.", "The magnetic order is undecided, since the lowest states are too close to rank with confidence."]}, "run_times": {"this_property": ["r²SCAN+U+rVV10 finite-difference Γ-point phonons with their ground state (15 atoms, 60 k-points, spin-polarised): 3.4 min on 16 vCPUs (AMD EPYC).", "r²SCAN+U+rVV10 single point with Berry-phase polarisation, 46 runs (15 atoms, 75 k-points, spin-polarised): 9 to 30 s each on 16 vCPUs, summing to 16 min.", "HSE06 single point (15 atoms, 18 k-points, spin-polarised): 26 s on 16 vCPUs (Intel Xeon).", "HSE06 DFPT permittivity and Born charges with their ground state (15 atoms, 18 k-points, further k-points of its own for the field's response, spin-polarised): 9.5 min on 16 vCPUs (Intel Xeon).", "Together these used 7.7 vCPU-hours."]}}